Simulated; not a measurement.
{"formula": "Cs2Cu2PuO6", "space_group": "R-3m", "property": "relaxed structure and formation energy", "method": {"name": "r²SCAN", "program": "dft", "known_error": "On compounds of Pa to Cm in our tests, with or without rVV10, it missed over 50 measured formation enthalpies by 0.07 to 0.08 eV per atom and 147 volumes by 2.2% on average."}, "notes": ["A learned potential took the relaxation's first steps, and DFT finished it. No distortion of lower symmetry was looked for, except any that an order of spins or orbitals brings, so the crystal may be unstable against one.", "The values with spin–orbit coupling rest on a further run, with no atom moved and the spins started along c. All the others leave it out. With Pa to Cm we haven't tested the coupling's effect on the formation energy against measurement, and it can differ much between functionals and between programs.", "The hull is built from a list of measured and predicted phases of these elements, in the same method. Most of those were relaxed by a learned potential and then loosely by DFT, which in a few left the potential's cell as it was.", "In our tests the cohesive energies of 22 transition metals missed by 0.4 eV per atom on average, and a compound carries its elements' errors in proportion.", "In our tests the cohesive energies of Th to Cm missed by up to 1 eV per atom.", "The density takes Pu's mass number as 244.", "The formation energy is relative to bcc Cs, fcc Cu, distorted δ-Pu (not its usual form, antiferromagnetic in r²SCAN, unlike the real metal) and O₂ molecules.", "Our list of phases has no other structure of this formula, so none was compared.", "A partly filled 5f shell has several states in r²SCAN, and a calculation can end in one that is up to 0.1 eV per atom above the lowest, with another gap and another ranking of the magnetic orders.", "The moments on plutonium are the spins alone, without the orbital moment, which opposes the spin and is usually as large or larger. The real moments on plutonium, and their order, may be quite different, or they may vanish.", "Plutonium has no stable isotope, so this crystal is radioactive.", "Without a U, r²SCAN can turn an insulating oxide or halide with moments into a metal.", "r²SCAN can give a metal moments that are too large, or that the real one lacks, and can choose the wrong order."], "caution": "Some of these results are doubtful; see the notes after them.", "structure": {"cell": {"a": 6.024, "c": 18.737}, "sites": [["Cs", "6c", 0, 0, 0.2138], ["Cu", "6c", 0, 0, 0.3971], ["Pu", "3a", 0, 0, 0], ["O", "18h", 0.157, 0.843, 0.0652]], "relaxed_in": "r²SCAN", "before_relaxation": {"source": "a calculated one from the Alexandria database", "space_group": "R-3m", "cell": {"a": 6.079, "c": 19.071}, "sites": [["Cs", "6c", 0, 0, 0.2138], ["Cu", "6c", 0, 0, 0.3969], ["Pu", "3a", 0, 0, 0], ["O", "18h", 0.1565, 0.8435, 0.0646]]}}, "values": {"formation_energy_eV_per_atom": -1.725, "energy_above_hull_meV_per_atom": 117, "cohesive_energy_eV_per_atom": 4.4, "band_gap_eV": 0.0, "states_at_fermi_level_per_eV_per_atom": 0.28, "unenhanced_sommerfeld_coefficient_mJ_per_K2_per_mol_of_atoms": 0.66, "density_g_per_cm3": 6.2, "volume_Å3_per_atom": 17.84, "magnetic_order": "ferrimagnetic", "kind_of_order_is_decided_in_this_method": false, "net_moment_μB_per_formula_unit": 0.0, "formation_energy_with_spin_orbit_eV_per_atom": -1.777, "band_gap_with_spin_orbit_eV": 0.0, "states_at_fermi_level_with_spin_orbit_per_eV_per_atom": 0.24, "dimensions_of_bonding": 3, "is_polar": false, "nearest_neighbours_Å": {"Cu–O": 1.84, "Pu–O": 2.04, "Cs–O": 3.18}, "neighbours": {"Cs": "9 O (6 at 3.18 and 3 at 3.23 Å) [3 more O at 3.92 Å]", "Cu": "3 O at 1.84 Å [CuO₃ trigonal plane]", "Pu": "6 O at 2.04 Å [PuO₆ octahedron]", "O": "1 Cu at 1.84 Å, 1 Pu at 2.04 Å and 3 Cs (2 at 3.18 and 1 at 3.23 Å)"}, "shortest_distances_of_other_pairs_Å": {"Cs–Cu": 3.43, "Cu–Pu": 3.68, "Cu–Cu": 3.86, "Cs–Cs": 3.9}, "lowest_mixture_of_other_formulas": [{"formula": "Cs2PuO4", "space_group": "I4/mmm", "share_of_atoms": 0.636, "formation_energy_eV_per_atom": -2.454, "structure_is_from": "the Materials Project"}, {"formula": "CuO", "space_group": "C2/c", "share_of_atoms": 0.364, "formation_energy_eV_per_atom": -0.771, "structure_is_from": "the Materials Project"}], "energy_above_that_mixture_meV_per_atom": 117}, "notes_on_the_results": {"notes": ["The states at the Fermi level are averaged over about 0.1 eV. Its bands overlap so little that this average may be what gives it most of them, so they and the Sommerfeld coefficient are only rough.", "Another order lies about as low in the rougher runs, and the net moment is small, so the kind of order isn't decided.", "Through its 3 O, Cu shares corners with 3 Pu. Through its 6 O, Pu shares corners with 6 Cu. That count leaves out Cs.", "It has no gap, as the valence and conduction bands overlap, by at least 0.20 eV. r²SCAN puts the filled 5f levels of plutonium too high and the empty ones too low, which can close a gap, and then makes its magnetic order unreliable.", "With spin–orbit coupling it has no gap, as the valence and conduction bands, of both spins together, overlap by at least 0.07 eV. Without it there is none, as they overlap by at least 0.20 eV. The two overlaps come from different k-points, so a change in them needn't all be the coupling's."]}, "run_times": {"relaxation_and_ground_state": ["The learned potential PET-OMat, first guess at the structure, which DFT may not use (11 atoms): 6 s on 4 vCPUs (AMD EPYC).", "r²SCAN single point, 15 runs: from 19 s (11 atoms, 100 k-points, light settings) to 1.8 min (22 atoms, 50 k-points, spin-polarised, light settings) on 4 vCPUs (Intel Xeon), summing to 12 min.", "r²SCAN single point, 20 runs (spin-polarised): from 10 s (11 atoms, 100 k-points, light settings) to 2.7 min (22 atoms, 64 k-points, light settings) on 16 vCPUs, summing to 18 min.", "r²SCAN relaxation, 4 runs (spin-polarised): from 25 s (11 atoms, 200 k-points, 5 steps) to 2.0 min (22 atoms, 100 k-points, 5 steps) on 16 vCPUs, summing to 4.5 min.", "r²SCAN single point with band energies, 4 runs (11 atoms, 8×8×8 k-mesh, spin-polarised): from 15 s (bands at 47 k-points) to 92 s (bands at 506 k-points) on 16 vCPUs, summing to 3.4 min.", "r²SCAN single point with density of states (11 atoms, 108 k-points, 864-point k-mesh for the density of states, spin-polarised): 20 s on 16 vCPUs (Intel Xeon).", "r²SCAN+SOC single point with density of states (11 atoms, 108 k-points, 864-point k-mesh for the density of states): 48 s on 16 vCPUs (AMD EPYC).", "r²SCAN+SOC single point with band energies (11 atoms, 108 k-points, bands at 18 k-points): 29 s on 16 vCPUs (AMD EPYC).", "Together these used 8.1 vCPU-hours."]}}